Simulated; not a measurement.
{"formula": "Li2SiAs2", "space_group": "Ibam", "property": "refractive index and optical absorption", "method": {"name": "r²SCAN by independent particles, moved to HSE06's gap, without excitons, local fields, phonons or spin–orbit coupling", "program": "dft", "known_error": "In our tests on 54 crystals with direct gaps over 1.2 eV, it missed the refractive index measured below the gap by 3% on average, while Abbe numbers were about a quarter too high, and absorption near the edge was often only half the measured."}, "notes": ["Coordinates of k are in the reciprocal axes of the conventional cell."], "caution": "Some of these results are doubtful; see the notes after them.", "structure": {"cell": {"a": 6.526, "b": 9.863, "c": 6.225}, "sites": [["Li", "8j", 0.1155, 0.3703, 0], ["Si", "4a", 0, 0, 0.25], ["As", "8j", 0.2094, 0.1165, 0]], "relaxed_in": "r²SCAN", "starting_structure": "a guess, made by putting other elements into another crystal's structure, and relaxing or resizing it with learned potentials"}, "values": {"refractive_index_at_long_wavelengths": 2.89, "electronic_permittivity": 8.37, "refractive_index_at_589_nm": 3.44, "refractive_index_at_589_nm_by_polarisation": {"along a": 3.3, "along b": 2.99, "along c": 3.96}, "birefringence_at_long_wavelengths": 0.624, "birefringence_at_589_nm": 0.967, "abbe_number": null, "onset_of_direct_absorption_at_1_per_μm_eV": 2.04, "onset_above_band_gap_eV": 1.07, "onset_of_direct_absorption_at_10_per_μm_eV": 2.56, "direct_absorption_at_589_nm_per_μm": 2.0, "efficiency_of_an_ideal_solar_cell_0.5_μm_thick_by_direct_absorption_percent": 9.3}, "ground_state": {"method": "r²SCAN", "program": "dft", "energy_above_hull_meV_per_atom": 48, "magnetic_order": "none"}, "notes_on_the_results": {"notes": ["Every transition is moved up by 0.36 eV, which makes the least direct gap 1.67 eV, as in HSE06. The band gap in HSE06 is 0.97 eV, and without phonons nothing is absorbed between the two.", "The transition across r²SCAN's least direct gap, at the zone-boundary point k = (0, 1, 0), is weak: its Kane energy 2|p|²/m is 0.07 eV, as a mean over polarisations (0.00 along a, 0.00 along b and 0.22 along c). The first transition at that point whose mean Kane energy is 1 eV or more lies 1.62 eV higher.", "Direct absorption that is under 1 per μm, but can still matter in a thick piece, begins at the least direct gap of 1.67 eV.", "Some polarisation reaches 1 per μm at 1.91 eV, and at 2.15 eV all of them do, a spread of 0.24 eV. By axis, it is first reached at 2.15 eV along a, 2.09 eV along b and 1.91 eV along c.", "Up to 9 eV, the mean ε₂, smoothed by 0.1 eV, has peaks of 13 at 4.2 eV and 12 at 5.7 eV.", "Light of 589 nm lies above the direct gap, so the index there is the real part of a complex one, which we haven't tested and which can change fast with the wavelength. The mean index rises by 0.6751 from 656 to 486 nm, for an Abbe number of 3.6, which doesn't count, since the crystal absorbs at or near those wavelengths.", "Sunlight (AM1.5G) offers 50.1 mA/cm² above the band gap of 0.97 eV, of which a film 500 nm thick on a mirror, with no reflection at its front, absorbs 15.7 by direct transitions. With only the radiative loss of a perfect absorber with that gap, a film's efficiency would be 9.3%. With so indirect a gap a real film also absorbs with a phonon's help, as silicon does, and could be far more efficient.", "The onsets share the error of HSE06's gap. In our tests on 27 semiconductors to which it gave under 1 eV, HSE06 missed the measured gap by 0.2 eV on average.", "The remaining notes are on the crystal's structure and ground state.", "The crystal lies 48 meV per atom above another structure of this formula, one from our own calculations in space group P2_12_12_1.", "At its size, the gap in r²SCAN is typically 20 to 40% too narrow, by our tests, and can be under half the real one."]}, "run_times": {"this_property": ["HSE06 single point with band energies (10 atoms, 75 k-points, bands at 6 k-points): 31 s on 16 vCPUs (Intel Xeon).", "r²SCAN single point with independent-particle optics (10 atoms, 180 k-points, 90-point k-mesh for the optics, 79 bands, k·p interpolation between the k-points): 49 s on 4 vCPUs (Intel Xeon).", "r²SCAN single point with independent-particle optics (10 atoms, 180 k-points, 1 k-point for the optics, 15 empty bands): 16 s on 4 vCPUs (Intel Xeon).", "Together these used 13 vCPU-minutes."]}}